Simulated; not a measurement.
{"formula": "NbMnGaC", "space_group": "P-3m1", "property": "optical response and colour of a metal", "method": {"name": "r²SCAN", "program": "dft", "known_error": "In our tests on 21 metals, its reflectance near 633 nm missed the measured one by 4 percentage points in the median, but by 19 to 28 in copper, TiN and AuAl₂, and in an earlier test by 38 in VN."}, "notes": ["The spectrum is that of independent particles, without local fields or spin–orbit coupling. The free electrons' damping isn't calculated, but taken as 0.1 eV. The transitions between bands are smeared by 0.1 eV, and their lifetimes, which would smooth peaks and dips, are left out.", "A reflectance is a flat surface's at normal incidence, and the colour is that of its mirror reflection in daylight. They and ε are means over polarisations. The film is free-standing and has that mean ε, and the sunlight is AM1.5G. The sphere is far smaller than the wavelength, and a value for a range is a mean over photon energy.", "These are the figures of the magnetic order that is given, and can change much with that order. The plasma energy and colour can be far off if the moments are false.", "The lowest plasmon is taken as the first energy at which ε₁ rises through zero with an ε₂ under 2, or under 5 if that zero is sharp. The strongest peak of energy loss can lie far higher. Over 8 eV ε₁ often grazes zero, so the plasmon can be many eV wide, and another zero could have counted. Its energy hasn't been tested against measurement.", "The remaining notes are on the crystal's structure and ground state.", "r²SCAN can give a metal moments that are too large, or that the real one lacks, and can choose the wrong order."], "values": {"unscreened_plasma_energy_of_free_electrons_eV": 3.66, "least_unscreened_plasma_energy_over_polarisations_eV": 2.14, "polarisation_of_plasmon_and_onset": "across c", "lowest_plasmon_eV": 19.83, "interband_onset_eV": null, "reflectance_percent": {"450 nm": 48, "550 nm": 50, "633 nm": 52, "650 nm": 51}, "permittivity_at_633_nm": {"ε1": 6.4, "ε2": 22}, "interband_ε2": {"0.5 eV": 25, "0.75 eV": 31, "1 eV": 30, "1.25 eV": 30, "1.5 eV": 26, "2 eV": 22, "3 eV": 17, "5 eV": 17}, "colour_CIELAB": {"L*": 76, "a*": -1, "b*": 2, "C*": 2}, "sunlight_absorbed_by_an_opaque_piece_percent": 46, "daylight_through_a_10_nm_film_percent": 21, "width_of_hyperbolic_range_eV": 0.03, "absorption_of_a_small_sphere_in_water_um2_per_um3": {"400 to 700 nm": 11, "700 to 1350 nm": 4.5}, "mean_interband_ε2_from_800_to_2500_nm": 29}, "structure": {"cell": {"a": 3.04, "c": 13.009}, "sites": [["Nb", "2d", "1/3", "2/3", 0.0974], ["Mn", "2d", "1/3", "2/3", 0.4235], ["Ga", "2d", "1/3", "2/3", 0.7327], ["C", "1a", 0, 0, 0], ["C", "1b", 0, 0, 0.5]], "relaxed_in": "r²SCAN", "starting_structure": "a calculated one from the Open Quantum Materials Database"}, "ground_state": {"method": "r²SCAN", "program": "dft", "energy_above_hull_meV_per_atom": 85, "magnetic_order": "ferromagnetic"}, "notes_on_the_results": {"notes": ["The free electrons' plasma energy is 3.66 eV (4.2 across c and 2.1 along c). The plasmon is given for light polarised across c, where the crystal conducts best. That polarisation's ε₁ first rises through zero at 0.72 eV, but with an ε₂ of 30 that is too damped to count as a plasmon. The lowest zero that is sharp, or has little loss, is the plasmon at 19.83 eV.", "Up to 8 eV, the mean ε₂ of the transitions between bands has local peaks of 31 at 0.8 eV and 18 at 4.9 eV. For light polarised across c, the ε₂ of the transitions between bands is already over 1 at 0.3 eV, the lowest energy that is looked at, so no onset is given. A clear window, in which it stays under 1 just above the plasmon, is looked for only where the plasmon lies under 5 eV.", "At 633 nm, depending on the polarisation, it reflects 54% across c and 47% along c, a contrast of 7 points.", "Between 0.5 and 5 eV, a small sphere of it in water absorbs with its most prominent peak at 4.32 eV, where its cross-section for each volume is 31 μm² per μm³ and ε is 1.6 + 12i for the polarisation that absorbs most. The sphere's plasmon needs ε₁ near −3.5 and a small ε₂.", "From 0.3 eV, the lowest energy that is looked at, to 0.72 eV, ε₁ is negative for one polarisation and positive for another, and that is the widest of several such stretches. But to count as hyperbolic it has to be larger in size than ε₂ in both, and no such range is 0.05 eV wide. Within that stretch it comes nearest at 0.46 eV, where ε is −46 + 42i across c and 31 + 30i along c."]}, "run_times": {"this_property": ["r²SCAN single point with independent-particle optics (8 atoms, 972 k-points, 103 bands, k·p interpolation between the k-points, spin-polarised): 45 s on 16 vCPUs (AMD EPYC)."]}}